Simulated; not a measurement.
{"series": "on α-cristobalite SiO₂(101) with 4.9 single silanols per nm²: a precursor of Ti binds at O–H and loses OMe as MeOH", "what_changes": "the rest of the precursor", "about": "These values are gathered from the members' own records, and the series may have further members that aren't given here. A pair of members is compared in the methods that have both. The methods disagree on it if two put it in opposite orders, each by more than any stated margin, and it's otherwise too close to tell if one is within that margin. Signs are counted likewise. A percentage is null where the mean size is within the margin. Agreement between methods doesn't show that they're right.", "quantities": [{"quantity": "the barrier from the lowest earlier minimum on the surface to the saddle, in eV", "methods_and_checks": ["Plane-wave PAW DFT on slabs in VASP 6.6.1, with no zero-point terms. A learned potential proposed the structures, r²SCAN+rVV10 converged them, and any other method is a single point on those. This sort of step missed our check against measurements. Against 4 measured apparent activation energies, of silanes with silica's OH and of water with Al–CH₃, with zero-point terms added, r²SCAN+rVV10 was off by 0.27 eV on average (31% of their mean size), and too low in 2. On the same structures the error was 0.26 eV (30%) in HSE06-D3(BJ), 0.28 eV (33%) in rev-vdW-DF2, 0.48 eV (56%) in RPBE. Of 5 differences over 0.3 eV between those cases, r²SCAN+rVV10 had the right sign in 3, and was off by 0.45 eV (55%) on average. One reference was measured in supercritical CO₂, and one is our slope through two measured rates. No barrier of a metal precursor, or on a nitride, was checked. As a rough test of energies, one molecule's ligand exchanges in r²SCAN+rVV10 released this share of a whole cycle's measured heat, which includes the film's condensation: 72% for Al₂O₃. These checks, and any counts of repeated searches, are from calculations in our DFT code, another code. On our DFT code's structures for 81 cases, VASP's barriers and energies differed from that code's by a mean 0.016 eV in r²SCAN+rVV10 (1.4% of their mean size), by 0.009 eV or less in HSE06-D3(BJ) and RPBE (under 1%), and by 0.031 eV in rev-vdW-DF2 (3%). In the 38 quickest of 64 cases that were repeated whole, r²SCAN+rVV10's values differed by a median 0.013 eV (1%). But three of those searches ended with another path or site, and had values up to fourfold, or 1.5 eV, apart. RPBE has no dispersion term, so can put a state that dispersion binds, as it does a large adsorbed molecule, far too high. The methods' agreement is therefore also counted without it. A value “on a cluster” is a hybrid's on the slab, corrected to the named method on a cluster that is cut from it, and so isn't independent of that hybrid's."], "members": [{"member": "Ti(C₅Me₅)(OMe)₃", "r²SCAN+rVV10": 0.3, "HSE06-D3(BJ)": 0.39, "rev-vdW-DF2": 0.34, "RPBE": 0.84, "ωB97M-V on a cluster": 0.4}, {"member": "Ti(OMe)₄ monomer", "r²SCAN+rVV10": 0.02, "HSE06-D3(BJ)": 0.03, "rev-vdW-DF2": 0.01, "RPBE": 0.08, "ωB97M-V on a cluster": 0.05}, {"member": "TiCp(OMe)₃", "r²SCAN+rVV10": 0.48, "HSE06-D3(BJ)": 0.59, "rev-vdW-DF2": 0.49, "RPBE": 0.86, "ωB97M-V on a cluster": 0.6}], "agreement": {"margin": 0.03, "all methods but RPBE and ωB97M-V on a cluster": {"on_each_member's_sign": {"agree": 2, "disagree": 0, "too_close_to_tell": 1}, "on_each_pair's_order": {"agree": 3, "disagree": 0}}, "all methods": {"on_each_member's_sign": {"agree": 2, "disagree": 0, "too_close_to_tell": 1}, "on_each_pair's_order": {"agree": 2, "disagree": 0, "too_close_to_tell": 1}}, "HSE06-D3(BJ) against r²SCAN+rVV10": {"on_each_member's_sign": {"agree": 2, "disagree": 0, "too_close_to_tell": 1}, "on_each_pair's_order": {"agree": 3, "disagree": 0}, "mean_difference": 0.07, "mean_absolute_difference_as_percent_of_the_mean_size": 26.3, "mean_absolute_difference_in_changes_between_members_as_percent_of_their_mean_size": 21.7}, "rev-vdW-DF2 against r²SCAN+rVV10": {"on_each_member's_sign": {"agree": 2, "disagree": 0, "too_close_to_tell": 1}, "on_each_pair's_order": {"agree": 3, "disagree": 0}, "mean_difference": 0.0133, "mean_absolute_difference_as_percent_of_the_mean_size": 7.5, "mean_absolute_difference_in_changes_between_members_as_percent_of_their_mean_size": 10.9}, "RPBE against r²SCAN+rVV10": {"on_each_member's_sign": {"agree": 2, "disagree": 0, "too_close_to_tell": 1}, "on_each_pair's_order": {"agree": 2, "disagree": 0, "too_close_to_tell": 1}, "mean_difference": 0.327, "mean_absolute_difference_as_percent_of_the_mean_size": 122.5, "mean_absolute_difference_in_changes_between_members_as_percent_of_their_mean_size": 104.3}, "ωB97M-V on a cluster against r²SCAN+rVV10": {"on_each_member's_sign": {"agree": 2, "disagree": 0, "too_close_to_tell": 1}, "on_each_pair's_order": {"agree": 3, "disagree": 0}, "mean_difference": 0.0833, "mean_absolute_difference_as_percent_of_the_mean_size": 31.3, "mean_absolute_difference_in_changes_between_members_as_percent_of_their_mean_size": 19.6}}}, {"quantity": "the largest rise on the whole way from the reactants to the products, any desorption included, in eV", "methods_and_checks": ["Plane-wave PAW DFT on slabs in VASP 6.6.1, with no zero-point terms. A learned potential proposed the structures, r²SCAN+rVV10 converged them, and any other method is a single point on those. This sort of step missed our check against measurements. Against 4 measured apparent activation energies, of silanes with silica's OH and of water with Al–CH₃, with zero-point terms added, r²SCAN+rVV10 was off by 0.27 eV on average (31% of their mean size), and too low in 2. On the same structures the error was 0.26 eV (30%) in HSE06-D3(BJ), 0.28 eV (33%) in rev-vdW-DF2, 0.48 eV (56%) in RPBE. Of 5 differences over 0.3 eV between those cases, r²SCAN+rVV10 had the right sign in 3, and was off by 0.45 eV (55%) on average. One reference was measured in supercritical CO₂, and one is our slope through two measured rates. No barrier of a metal precursor, or on a nitride, was checked. As a rough test of energies, one molecule's ligand exchanges in r²SCAN+rVV10 released this share of a whole cycle's measured heat, which includes the film's condensation: 72% for Al₂O₃. These checks, and any counts of repeated searches, are from calculations in our DFT code, another code. On our DFT code's structures for 81 cases, VASP's barriers and energies differed from that code's by a mean 0.016 eV in r²SCAN+rVV10 (1.4% of their mean size), by 0.009 eV or less in HSE06-D3(BJ) and RPBE (under 1%), and by 0.031 eV in rev-vdW-DF2 (3%). In the 38 quickest of 64 cases that were repeated whole, r²SCAN+rVV10's values differed by a median 0.013 eV (1%). But three of those searches ended with another path or site, and had values up to fourfold, or 1.5 eV, apart. RPBE has no dispersion term, so can put a state that dispersion binds, as it does a large adsorbed molecule, far too high. The methods' agreement is therefore also counted without it. A value “on a cluster” is a hybrid's on the slab, corrected to the named method on a cluster that is cut from it, and so isn't independent of that hybrid's."], "members": [{"member": "Ti(C₅Me₅)(OMe)₃", "r²SCAN+rVV10": 0.59, "HSE06-D3(BJ)": 0.39, "rev-vdW-DF2": 0.44, "RPBE": 0.94, "ωB97M-V on a cluster": 0.5}, {"member": "Ti(OMe)₄ monomer", "r²SCAN+rVV10": 0.89, "HSE06-D3(BJ)": 0.7, "rev-vdW-DF2": 0.77, "RPBE": 0.64, "ωB97M-V on a cluster": 0.79}, {"member": "TiCp(OMe)₃", "r²SCAN+rVV10": 0.7, "HSE06-D3(BJ)": 0.61, "rev-vdW-DF2": 0.63, "RPBE": 0.86, "ωB97M-V on a cluster": 0.65}], "agreement": {"margin": 0.03, "all methods but RPBE and ωB97M-V on a cluster": {"on_each_member's_sign": {"agree": 3, "disagree": 0}, "on_each_pair's_order": {"agree": 3, "disagree": 0}}, "all methods": {"on_each_member's_sign": {"agree": 3, "disagree": 0}, "on_each_pair's_order": {"agree": 0, "disagree": 3}}, "HSE06-D3(BJ) against r²SCAN+rVV10": {"on_each_member's_sign": {"agree": 3, "disagree": 0}, "on_each_pair's_order": {"agree": 3, "disagree": 0}, "mean_difference": -0.16, "mean_absolute_difference_as_percent_of_the_mean_size": 22.0, "mean_absolute_difference_in_changes_between_members_as_percent_of_their_mean_size": 36.7}, "rev-vdW-DF2 against r²SCAN+rVV10": {"on_each_member's_sign": {"agree": 3, "disagree": 0}, "on_each_pair's_order": {"agree": 3, "disagree": 0}, "mean_difference": -0.113, "mean_absolute_difference_as_percent_of_the_mean_size": 15.6, "mean_absolute_difference_in_changes_between_members_as_percent_of_their_mean_size": 26.7}, "RPBE against r²SCAN+rVV10": {"on_each_member's_sign": {"agree": 3, "disagree": 0}, "on_each_pair's_order": {"agree": 0, "disagree": 3}, "mean_difference": 0.0867, "mean_absolute_difference_as_percent_of_the_mean_size": 34.9, "mean_absolute_difference_in_changes_between_members_as_percent_of_their_mean_size": 200.0}, "ωB97M-V on a cluster against r²SCAN+rVV10": {"on_each_member's_sign": {"agree": 3, "disagree": 0}, "on_each_pair's_order": {"agree": 3, "disagree": 0}, "mean_difference": -0.08, "mean_absolute_difference_as_percent_of_the_mean_size": 11.0, "mean_absolute_difference_in_changes_between_members_as_percent_of_their_mean_size": 16.7}}}, {"quantity": "the saddle's energy from the gas, in eV", "methods_and_checks": ["Plane-wave PAW DFT on slabs in VASP 6.6.1, with no zero-point terms. A learned potential proposed the structures, r²SCAN+rVV10 converged them, and any other method is a single point on those. This sort of step missed our check against measurements. Against 4 measured apparent activation energies, of silanes with silica's OH and of water with Al–CH₃, with zero-point terms added, r²SCAN+rVV10 was off by 0.27 eV on average (31% of their mean size), and too low in 2. On the same structures the error was 0.26 eV (30%) in HSE06-D3(BJ), 0.28 eV (33%) in rev-vdW-DF2, 0.48 eV (56%) in RPBE. Of 5 differences over 0.3 eV between those cases, r²SCAN+rVV10 had the right sign in 3, and was off by 0.45 eV (55%) on average. One reference was measured in supercritical CO₂, and one is our slope through two measured rates. No barrier of a metal precursor, or on a nitride, was checked. As a rough test of energies, one molecule's ligand exchanges in r²SCAN+rVV10 released this share of a whole cycle's measured heat, which includes the film's condensation: 72% for Al₂O₃. These checks, and any counts of repeated searches, are from calculations in our DFT code, another code. On our DFT code's structures for 81 cases, VASP's barriers and energies differed from that code's by a mean 0.016 eV in r²SCAN+rVV10 (1.4% of their mean size), by 0.009 eV or less in HSE06-D3(BJ) and RPBE (under 1%), and by 0.031 eV in rev-vdW-DF2 (3%). In the 38 quickest of 64 cases that were repeated whole, r²SCAN+rVV10's values differed by a median 0.013 eV (1%). But three of those searches ended with another path or site, and had values up to fourfold, or 1.5 eV, apart. RPBE has no dispersion term, so can put a state that dispersion binds, as it does a large adsorbed molecule, far too high. The methods' agreement is therefore also counted without it. A value “on a cluster” is a hybrid's on the slab, corrected to the named method on a cluster that is cut from it, and so isn't independent of that hybrid's."], "members": [{"member": "Ti(C₅Me₅)(OMe)₃", "r²SCAN+rVV10": -1.02, "HSE06-D3(BJ)": -0.95, "rev-vdW-DF2": -0.83, "RPBE": 0.94, "ωB97M-V on a cluster": -0.92}, {"member": "Ti(OMe)₄ monomer", "r²SCAN+rVV10": -1.15, "HSE06-D3(BJ)": -0.96, "rev-vdW-DF2": -0.91, "RPBE": 0.64, "ωB97M-V on a cluster": -1.05}, {"member": "TiCp(OMe)₃", "r²SCAN+rVV10": -0.88, "HSE06-D3(BJ)": -0.8, "rev-vdW-DF2": -0.73, "RPBE": 0.78, "ωB97M-V on a cluster": -0.78}], "agreement": {"margin": 0.03, "all methods but RPBE and ωB97M-V on a cluster": {"on_each_member's_sign": {"agree": 3, "disagree": 0}, "on_each_pair's_order": {"agree": 2, "disagree": 0, "too_close_to_tell": 1}}, "all methods": {"on_each_member's_sign": {"agree": 0, "disagree": 3}, "on_each_pair's_order": {"agree": 1, "disagree": 1, "too_close_to_tell": 1}}, "HSE06-D3(BJ) against r²SCAN+rVV10": {"on_each_member's_sign": {"agree": 3, "disagree": 0}, "on_each_pair's_order": {"agree": 2, "disagree": 0, "too_close_to_tell": 1}, "mean_difference": 0.113, "mean_absolute_difference_as_percent_of_the_mean_size": 11.1, "mean_absolute_difference_in_changes_between_members_as_percent_of_their_mean_size": 44.4}, "rev-vdW-DF2 against r²SCAN+rVV10": {"on_each_member's_sign": {"agree": 3, "disagree": 0}, "on_each_pair's_order": {"agree": 3, "disagree": 0}, "mean_difference": 0.193, "mean_absolute_difference_as_percent_of_the_mean_size": 19.0, "mean_absolute_difference_in_changes_between_members_as_percent_of_their_mean_size": 33.3}, "RPBE against r²SCAN+rVV10": {"on_each_member's_sign": {"agree": 0, "disagree": 3}, "on_each_pair's_order": {"agree": 2, "disagree": 1}, "mean_difference": 1.8, "mean_absolute_difference_as_percent_of_the_mean_size": 177.4, "mean_absolute_difference_in_changes_between_members_as_percent_of_their_mean_size": 111.1}, "ωB97M-V on a cluster against r²SCAN+rVV10": {"on_each_member's_sign": {"agree": 3, "disagree": 0}, "on_each_pair's_order": {"agree": 3, "disagree": 0}, "mean_difference": 0.1, "mean_absolute_difference_as_percent_of_the_mean_size": 9.8, "mean_absolute_difference_in_changes_between_members_as_percent_of_their_mean_size": 0.0}}}, {"quantity": "the adsorption energy, in eV", "methods_and_checks": ["Plane-wave PAW DFT on slabs in VASP 6.6.1, with no zero-point terms. A learned potential proposed the structures, r²SCAN+rVV10 converged them, and any other method is a single point on those. This sort of step missed our check against measurements. Against 4 measured apparent activation energies, of silanes with silica's OH and of water with Al–CH₃, with zero-point terms added, r²SCAN+rVV10 was off by 0.27 eV on average (31% of their mean size), and too low in 2. On the same structures the error was 0.26 eV (30%) in HSE06-D3(BJ), 0.28 eV (33%) in rev-vdW-DF2, 0.48 eV (56%) in RPBE. Of 5 differences over 0.3 eV between those cases, r²SCAN+rVV10 had the right sign in 3, and was off by 0.45 eV (55%) on average. One reference was measured in supercritical CO₂, and one is our slope through two measured rates. No barrier of a metal precursor, or on a nitride, was checked. As a rough test of energies, one molecule's ligand exchanges in r²SCAN+rVV10 released this share of a whole cycle's measured heat, which includes the film's condensation: 72% for Al₂O₃. These checks, and any counts of repeated searches, are from calculations in our DFT code, another code. On our DFT code's structures for 81 cases, VASP's barriers and energies differed from that code's by a mean 0.016 eV in r²SCAN+rVV10 (1.4% of their mean size), by 0.009 eV or less in HSE06-D3(BJ) and RPBE (under 1%), and by 0.031 eV in rev-vdW-DF2 (3%). In the 38 quickest of 64 cases that were repeated whole, r²SCAN+rVV10's values differed by a median 0.013 eV (1%). But three of those searches ended with another path or site, and had values up to fourfold, or 1.5 eV, apart. RPBE has no dispersion term, so can put a state that dispersion binds, as it does a large adsorbed molecule, far too high. The methods' agreement is therefore also counted without it. A value “on a cluster” is a hybrid's on the slab, corrected to the named method on a cluster that is cut from it, and so isn't independent of that hybrid's."], "members": [{"member": "Ti(C₅Me₅)(OMe)₃", "r²SCAN+rVV10": -1.32, "HSE06-D3(BJ)": -1.33, "rev-vdW-DF2": -1.17, "RPBE": 0.1, "ωB97M-V on a cluster": -1.33}, {"member": "Ti(OMe)₄ monomer", "r²SCAN+rVV10": -1.17, "HSE06-D3(BJ)": -0.99, "rev-vdW-DF2": -0.92, "RPBE": 0.56, "ωB97M-V on a cluster": -1.1}, {"member": "TiCp(OMe)₃", "r²SCAN+rVV10": -1.36, "HSE06-D3(BJ)": -1.39, "rev-vdW-DF2": -1.22, "RPBE": -0.08, "ωB97M-V on a cluster": -1.38}], "agreement": {"margin": 0.03, "all methods but RPBE and ωB97M-V on a cluster": {"on_each_member's_sign": {"agree": 3, "disagree": 0}, "on_each_pair's_order": {"agree": 3, "disagree": 0}}, "all methods": {"on_each_member's_sign": {"agree": 1, "disagree": 2}, "on_each_pair's_order": {"agree": 3, "disagree": 0}}, "HSE06-D3(BJ) against r²SCAN+rVV10": {"on_each_member's_sign": {"agree": 3, "disagree": 0}, "on_each_pair's_order": {"agree": 3, "disagree": 0}, "mean_difference": 0.0467, "mean_absolute_difference_as_percent_of_the_mean_size": 5.7, "mean_absolute_difference_in_changes_between_members_as_percent_of_their_mean_size": 110.5}, "rev-vdW-DF2 against r²SCAN+rVV10": {"on_each_member's_sign": {"agree": 3, "disagree": 0}, "on_each_pair's_order": {"agree": 3, "disagree": 0}, "mean_difference": 0.18, "mean_absolute_difference_as_percent_of_the_mean_size": 14.0, "mean_absolute_difference_in_changes_between_members_as_percent_of_their_mean_size": 57.9}, "RPBE against r²SCAN+rVV10": {"on_each_member's_sign": {"agree": 1, "disagree": 2}, "on_each_pair's_order": {"agree": 3, "disagree": 0}, "mean_difference": 1.48, "mean_absolute_difference_as_percent_of_the_mean_size": 115.1, "mean_absolute_difference_in_changes_between_members_as_percent_of_their_mean_size": 236.8}, "ωB97M-V on a cluster against r²SCAN+rVV10": {"on_each_member's_sign": {"agree": 3, "disagree": 0}, "on_each_pair's_order": {"agree": 3, "disagree": 0}, "mean_difference": 0.0133, "mean_absolute_difference_as_percent_of_the_mean_size": 2.6, "mean_absolute_difference_in_changes_between_members_as_percent_of_their_mean_size": 47.4}}}, {"quantity": "the reaction energy, in eV", "methods_and_checks": ["Plane-wave PAW DFT on slabs in VASP 6.6.1, with no zero-point terms. A learned potential proposed the structures, r²SCAN+rVV10 converged them, and any other method is a single point on those. This sort of step missed our check against measurements. Against 4 measured apparent activation energies, of silanes with silica's OH and of water with Al–CH₃, with zero-point terms added, r²SCAN+rVV10 was off by 0.27 eV on average (31% of their mean size), and too low in 2. On the same structures the error was 0.26 eV (30%) in HSE06-D3(BJ), 0.28 eV (33%) in rev-vdW-DF2, 0.48 eV (56%) in RPBE. Of 5 differences over 0.3 eV between those cases, r²SCAN+rVV10 had the right sign in 3, and was off by 0.45 eV (55%) on average. One reference was measured in supercritical CO₂, and one is our slope through two measured rates. No barrier of a metal precursor, or on a nitride, was checked. As a rough test of energies, one molecule's ligand exchanges in r²SCAN+rVV10 released this share of a whole cycle's measured heat, which includes the film's condensation: 72% for Al₂O₃. These checks, and any counts of repeated searches, are from calculations in our DFT code, another code. On our DFT code's structures for 81 cases, VASP's barriers and energies differed from that code's by a mean 0.016 eV in r²SCAN+rVV10 (1.4% of their mean size), by 0.009 eV or less in HSE06-D3(BJ) and RPBE (under 1%), and by 0.031 eV in rev-vdW-DF2 (3%). In the 38 quickest of 64 cases that were repeated whole, r²SCAN+rVV10's values differed by a median 0.013 eV (1%). But three of those searches ended with another path or site, and had values up to fourfold, or 1.5 eV, apart. RPBE has no dispersion term, so can put a state that dispersion binds, as it does a large adsorbed molecule, far too high. The methods' agreement is therefore also counted without it. A value “on a cluster” is a hybrid's on the slab, corrected to the named method on a cluster that is cut from it, and so isn't independent of that hybrid's."], "members": [{"member": "Ti(C₅Me₅)(OMe)₃", "r²SCAN+rVV10": -1.2, "HSE06-D3(BJ)": -1.39, "rev-vdW-DF2": -1.08, "RPBE": -0.05}, {"member": "Ti(OMe)₄ monomer", "r²SCAN+rVV10": -0.91, "HSE06-D3(BJ)": -0.95, "rev-vdW-DF2": -0.77, "RPBE": -0.02}, {"member": "TiCp(OMe)₃", "r²SCAN+rVV10": -1.03, "HSE06-D3(BJ)": -1.23, "rev-vdW-DF2": -0.96, "RPBE": -0.33}], "agreement": {"margin": 0.03, "all methods but RPBE": {"on_each_member's_sign": {"agree": 3, "disagree": 0}, "on_each_pair's_order": {"agree": 3, "disagree": 0}}, "all methods": {"on_each_member's_sign": {"agree": 2, "disagree": 0, "too_close_to_tell": 1}, "on_each_pair's_order": {"agree": 1, "disagree": 1, "too_close_to_tell": 1}}, "HSE06-D3(BJ) against r²SCAN+rVV10": {"on_each_member's_sign": {"agree": 3, "disagree": 0}, "on_each_pair's_order": {"agree": 3, "disagree": 0}, "mean_difference": -0.143, "mean_absolute_difference_as_percent_of_the_mean_size": 13.7, "mean_absolute_difference_in_changes_between_members_as_percent_of_their_mean_size": 55.2}, "rev-vdW-DF2 against r²SCAN+rVV10": {"on_each_member's_sign": {"agree": 3, "disagree": 0}, "on_each_pair's_order": {"agree": 3, "disagree": 0}, "mean_difference": 0.11, "mean_absolute_difference_as_percent_of_the_mean_size": 10.5, "mean_absolute_difference_in_changes_between_members_as_percent_of_their_mean_size": 24.1}, "RPBE against r²SCAN+rVV10": {"on_each_member's_sign": {"agree": 2, "disagree": 0, "too_close_to_tell": 1}, "on_each_pair's_order": {"agree": 1, "disagree": 1, "too_close_to_tell": 1}, "mean_difference": 0.913, "mean_absolute_difference_as_percent_of_the_mean_size": 87.3, "mean_absolute_difference_in_changes_between_members_as_percent_of_their_mean_size": 155.2}}}]}